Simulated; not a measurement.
{"formula": "Cu2Ti3O8", "space_group": "C2/m", "property": "shifts of the vibrations at Γ with pressure", "method": {"name": "harmonic modes at Γ, from force constants by displacements in r²SCAN, in cells with 2% less and more volume, with the shape and atoms relaxed, in the same magnetic order", "program": "The DFT code, with our own scripts for the modes and their slopes", "known_error": "We haven't tested a magnet's slopes against measurement, but in 14 insulators without moments, half of 62 measured slopes, all under 10 cm⁻¹ per GPa, were met within 0.4."}, "notes": ["A Grüneisen parameter is −d ln ν/d ln V, and a slope is that times the frequency over the bulk modulus, both at zero pressure and 0 K.", "In our tests, two codes' Grüneisen parameters differed by up to 0.15 for lines above 170 cm⁻¹, and mostly by up to 0.4 for those from 90 to 150, and none under 90 was compared. For a line near 90 cm⁻¹ that pressure softens fast, they were −5.9 and −4.4.", "Polar modes are taken at their transverse frequencies.", "The cell's angles change too, so the axes' changes needn't add up to the volume's.", "The remaining notes are on the crystal's structure and ground state.", "r²SCAN can choose the wrong magnetic order, or give one to a crystal that really has none."], "caution": "The crystal's structure or ground state is in some doubt; see the notes after the results.", "values": {"highest_mode_slope_cm-1_per_GPa": 3.7, "highest_mode_gruneisen_parameter": 0.69, "least_gruneisen_parameter_of_modes_from_50_cm-1": -0.22, "modes": [{"frequency_cm-1": 82, "symmetry": "Bg", "allowed_in": "Raman", "gruneisen_parameter": 3.7, "slope_cm-1_per_GPa": 2.3, "kinetic_energy_and_motion": "Ti 92%"}, {"frequency_cm-1": 92, "symmetry": "Bu", "allowed_in": "infrared", "gruneisen_parameter": 10.1, "slope_cm-1_per_GPa": 7.2, "kinetic_energy_and_motion": "Ti 73%"}, {"frequency_cm-1": 141, "symmetry": "Ag", "allowed_in": "Raman", "gruneisen_parameter": 2.8, "slope_cm-1_per_GPa": 3.0, "kinetic_energy_and_motion": "Cu 99%"}, {"frequency_cm-1": 156, "symmetry": "Au", "allowed_in": "infrared", "gruneisen_parameter": 0.9, "slope_cm-1_per_GPa": 1.0, "kinetic_energy_and_motion": "Ti 54%, Cu 40%"}, {"frequency_cm-1": 157, "symmetry": "Bu", "allowed_in": "infrared", "gruneisen_parameter": 4.3, "slope_cm-1_per_GPa": 5.2, "kinetic_energy_and_motion": "Cu 56%, Ti 41%"}, {"frequency_cm-1": 186, "symmetry": "Bg", "allowed_in": "Raman", "gruneisen_parameter": 2.06, "slope_cm-1_per_GPa": 3.0, "kinetic_energy_and_motion": "Ti 63%, Cu 34%"}, {"frequency_cm-1": 193, "symmetry": "Ag", "allowed_in": "Raman", "gruneisen_parameter": 1.11, "slope_cm-1_per_GPa": 1.6, "kinetic_energy_and_motion": "Cu 85%"}, {"frequency_cm-1": 226, "symmetry": "Au", "allowed_in": "infrared", "gruneisen_parameter": 1.79, "slope_cm-1_per_GPa": 3.1, "kinetic_energy_and_motion": "Ti 45%, O 38%, Cu 16%; stretches Ti–O"}, {"frequency_cm-1": 232, "symmetry": "Ag", "allowed_in": "Raman", "gruneisen_parameter": 0.79, "slope_cm-1_per_GPa": 1.4, "kinetic_energy_and_motion": "O 87%"}, {"frequency_cm-1": 247, "symmetry": "Bu", "allowed_in": "infrared", "gruneisen_parameter": 1.23, "slope_cm-1_per_GPa": 2.3, "kinetic_energy_and_motion": "Cu 44%, O 30%, Ti 26%"}, {"frequency_cm-1": 248, "symmetry": "Bg", "allowed_in": "Raman", "gruneisen_parameter": -0.22, "slope_cm-1_per_GPa": -0.4, "kinetic_energy_and_motion": "O 92%"}, {"frequency_cm-1": 254, "symmetry": "Bu", "allowed_in": "infrared", "gruneisen_parameter": 1.1, "slope_cm-1_per_GPa": 2.2, "kinetic_energy_and_motion": "O 70%, Ti 24%; stretches Ti–O"}, {"frequency_cm-1": 274, "symmetry": "Au", "allowed_in": "infrared", "gruneisen_parameter": 1.84, "slope_cm-1_per_GPa": 3.9, "kinetic_energy_and_motion": "Ti 57%, O 42%; stretches Ti–O"}, {"frequency_cm-1": 297, "symmetry": "Bg", "allowed_in": "Raman", "gruneisen_parameter": 1.15, "slope_cm-1_per_GPa": 2.6, "kinetic_energy_and_motion": "Cu 57%, Ti 38%"}, {"frequency_cm-1": 334, "symmetry": "Bu", "allowed_in": "infrared", "gruneisen_parameter": 0.93, "slope_cm-1_per_GPa": 2.4, "kinetic_energy_and_motion": "O 84%, Ti 15%"}, {"frequency_cm-1": 349, "symmetry": "Bu", "allowed_in": "infrared", "gruneisen_parameter": 0.87, "slope_cm-1_per_GPa": 2.3, "kinetic_energy_and_motion": "O 91%"}, {"frequency_cm-1": 366, "symmetry": "Au", "allowed_in": "infrared", "gruneisen_parameter": 0.95, "slope_cm-1_per_GPa": 2.7, "kinetic_energy_and_motion": "O 94%"}, {"frequency_cm-1": 388, "symmetry": "Bu", "allowed_in": "infrared", "gruneisen_parameter": 1.67, "slope_cm-1_per_GPa": 5.0, "kinetic_energy_and_motion": "Ti 70%, O 25%; stretches Ti–O"}, {"frequency_cm-1": 392, "symmetry": "Bg", "allowed_in": "Raman", "gruneisen_parameter": 1.4, "slope_cm-1_per_GPa": 4.2, "kinetic_energy_and_motion": "O 99%; stretches Ti–O"}, {"frequency_cm-1": 399, "symmetry": "Ag", "allowed_in": "Raman", "gruneisen_parameter": 0.94, "slope_cm-1_per_GPa": 2.9, "kinetic_energy_and_motion": "O 98%"}, {"frequency_cm-1": 409, "symmetry": "Au", "allowed_in": "infrared", "gruneisen_parameter": 1.51, "slope_cm-1_per_GPa": 4.8, "kinetic_energy_and_motion": "O 98%; stretches Ti–O"}, {"frequency_cm-1": 434, "symmetry": "Bg", "allowed_in": "Raman", "gruneisen_parameter": 1.35, "slope_cm-1_per_GPa": 4.5, "kinetic_energy_and_motion": "O 100%; stretches Ti–O"}, {"frequency_cm-1": 441, "symmetry": "Ag", "allowed_in": "Raman", "gruneisen_parameter": 0.62, "slope_cm-1_per_GPa": 2.1, "kinetic_energy_and_motion": "O 57%, Ti 42%"}, {"frequency_cm-1": 456, "symmetry": "Bg", "allowed_in": "Raman", "gruneisen_parameter": 0.77, "slope_cm-1_per_GPa": 2.7, "kinetic_energy_and_motion": "O 98%; stretches Ti–O"}, {"frequency_cm-1": 457, "symmetry": "Au", "allowed_in": "infrared", "gruneisen_parameter": 1.2, "slope_cm-1_per_GPa": 4.2, "kinetic_energy_and_motion": "O 91%; stretches Cu–O and Ti–O"}, {"frequency_cm-1": 481, "symmetry": "Bu", "allowed_in": "infrared", "gruneisen_parameter": 0.86, "slope_cm-1_per_GPa": 3.2, "kinetic_energy_and_motion": "O 74%, Ti 23%"}, {"frequency_cm-1": 493, "symmetry": "Ag", "allowed_in": "Raman", "gruneisen_parameter": 0.85, "slope_cm-1_per_GPa": 3.2, "kinetic_energy_and_motion": "O 95%"}, {"frequency_cm-1": 510, "symmetry": "Bu", "allowed_in": "infrared", "gruneisen_parameter": 0.95, "slope_cm-1_per_GPa": 3.7, "kinetic_energy_and_motion": "O 89%; stretches Ti–O"}, {"frequency_cm-1": 555, "symmetry": "Ag", "allowed_in": "Raman", "gruneisen_parameter": 0.48, "slope_cm-1_per_GPa": 2.0, "kinetic_energy_and_motion": "O 74%, Ti 26%"}, {"frequency_cm-1": 561, "symmetry": "Bg", "allowed_in": "Raman", "gruneisen_parameter": 1.1, "slope_cm-1_per_GPa": 4.8, "kinetic_energy_and_motion": "O 99%; stretches Ti–O and Cu–O"}, {"frequency_cm-1": 594, "symmetry": "Bu", "allowed_in": "infrared", "gruneisen_parameter": 0.74, "slope_cm-1_per_GPa": 3.4, "kinetic_energy_and_motion": "O 95%; stretches Ti–O and Cu–O"}, {"frequency_cm-1": 606, "symmetry": "Ag", "allowed_in": "Raman", "gruneisen_parameter": 0.85, "slope_cm-1_per_GPa": 4.0, "kinetic_energy_and_motion": "O 83%, Ti 17%; stretches Ti–O"}, {"frequency_cm-1": 640, "symmetry": "Bu", "allowed_in": "infrared", "gruneisen_parameter": 0.6, "slope_cm-1_per_GPa": 3.0, "kinetic_energy_and_motion": "O 59%, Ti 40%; stretches Ti–O"}, {"frequency_cm-1": 656, "symmetry": "Au", "allowed_in": "infrared", "gruneisen_parameter": 0.43, "slope_cm-1_per_GPa": 2.2, "kinetic_energy_and_motion": "O 98%; stretches Ti–O"}, {"frequency_cm-1": 665, "symmetry": "Ag", "allowed_in": "Raman", "gruneisen_parameter": 0.39, "slope_cm-1_per_GPa": 2.0, "kinetic_energy_and_motion": "O 99%; stretches Ti–O"}, {"frequency_cm-1": 700, "symmetry": "Ag", "allowed_in": "Raman", "gruneisen_parameter": 0.69, "slope_cm-1_per_GPa": 3.7, "kinetic_energy_and_motion": "O 91%; stretches Ti–O and Cu–O"}], "bulk_modulus_GPa": 130, "percent_change_of_axes_for_1_percent_of_volume": {"a": 0.65, "b": 0.17, "c": 0.25}}, "structure": {"cell": {"a": 9.652, "b": 5.802, "c": 5.111, "beta": 99.85}, "sites": [["Cu", "4i", 0.2796, 0, 0.9474], ["Ti", "2a", 0, 0, 0], ["Ti", "4h", 0, 0.263, 0.5], ["O", "4i", 0.099, 0, 0.3549], ["O", "4i", 0.3956, 0, 0.62], ["O", "8j", 0.1223, 0.2313, 0.8633]], "relaxed_in": "r²SCAN", "starting_structure": "a calculated one from the Open Quantum Materials Database"}, "ground_state": {"method": "r²SCAN", "program": "dft", "energy_above_hull_meV_per_atom": 92, "magnetic_order": "antiferromagnetic"}, "notes_on_the_results": {"notes": ["A separate calculation of its harmonic spectrum, by frozen waves, found no imaginary mode at its own wavevectors.", "The remaining notes are on the crystal's structure and ground state.", "Without a U, the gap in r²SCAN of a compound with moments on an open d shell can be several times too narrow."]}, "run_times": {"this_property": ["r²SCAN relaxation in a fixed cell, 7 runs (13 atoms, 288 k-points, spin-polarised): from 22 s (1 step) to 75 s (6 steps) on 16 vCPUs (AMD EPYC), summing to 5.8 min.", "r²SCAN finite-difference Γ-point phonons with their ground state, 3 runs (13 atoms, 180 k-points, spin-polarised): 9.6 to 12 min each on 16 vCPUs (Intel Xeon), summing to 34 min.", "Together these used 10 vCPU-hours."]}}